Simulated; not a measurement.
{"formula": "BaSr2Te3", "space_group": "P-3m1", "property": "Seebeck coefficient against doping and temperature", "of": {"carriers": "holes"}, "method": {"name": "Boltzmann equation at a constant relaxation time, on r²SCAN's bands with spin–orbit coupling and without rVV10", "program": "The DFT code and BoltzTraP2 26.3.1", "known_error": "In our only tests with gaps over 1 eV in r²SCAN, on three oxides and TiCoSb, whose gaps reach 2.2 eV, it fell short of all 14 measured coefficients, typically by a third. Our checks add no k-points between the lines that a note describes, so a value can occasionally be off by several times what they show, above all where many bands cross near an edge, as in a supercell."}, "notes": ["Each mass is that of one parabolic band with as many holes and the same conductivity or Seebeck coefficient.", "The values without an axis are for grains of all orientations side by side.", "While one sign of carrier conducts, the coefficient depends on how the relaxation time changes with energy, and not on its length. The second set of values has scattering in proportion to the density of states, which in doped crystals missed measurements by more, nearly always falling short, and sometimes had the wrong sign.", "The highest power factor is sought among the dopings of 10¹⁷ to 10²¹ per cm³ that give the coefficient the carriers' own sign, and leave the Fermi level within 0.5 eV of the gap.", "Doping only moves the Fermi level in the static crystal's bands, which is crude at 10²¹ per cm³. Phonon drag and polarons are left out, and whether the crystal can be so doped or so heated isn't calculated.", "The remaining notes are on the crystal's structure and ground state.", "The gap in r²SCAN+rVV10 is typically 20 to 30% too narrow, by our tests.", "With spin–orbit coupling a gap in r²SCAN+rVV10 is usually too narrow, so it needn't be nearer the real one than the gap without."], "structure": {"cell": {"a": 4.794, "c": 11.76}, "sites": [["Ba", "1a", 0, 0, 0], ["Sr", "2d", "1/3", "2/3", 0.3389], ["Te", "1b", 0, 0, 0.5], ["Te", "2d", "1/3", "2/3", 0.8218]], "relaxed_in": "r²SCAN+rVV10", "starting_structure": "a calculated one from the Open Quantum Materials Database"}, "values": {"net_doping_per_cm3": [1e+18, 1e+19, 1e+20, 1e+21], "seebeck_coefficient_microvolt_per_K": {"300 K": [467, 274, 109, 25], "600 K": [564, 367, 183, 56], "900 K": [622, 425, 234, 86]}, "seebeck_coefficient_with_scattering_by_density_of_states_microvolt_per_K": {"300 K": [400, 214, 68, -2], "600 K": [500, 305, 126, 7], "900 K": [555, 358, 169, 21]}, "seebeck_coefficient_by_axis_microvolt_per_K": {"a": {"300 K": [469, 275, 109, 30], "600 K": [565, 368, 183, 60], "900 K": [624, 426, 236, 90]}, "c": {"300 K": [462, 271, 109, 16], "600 K": [563, 366, 182, 47], "900 K": [619, 421, 230, 77]}}, "conductivity_over_relaxation_time_1e18_per_ohm_m_s": {"300 K": [0.051, 0.5, 4.7, 33], "600 K": [0.046, 0.46, 4.3, 31], "900 K": [0.041, 0.41, 3.9, 29]}, "conductivity_over_relaxation_time_by_axis_1e18_per_ohm_m_s": {"a": {"300 K": [0.05, 0.5, 4.7, 33], "600 K": [0.046, 0.46, 4.4, 32], "900 K": [0.041, 0.41, 4.0, 30]}, "c": {"300 K": [0.052, 0.51, 4.7, 32], "600 K": [0.046, 0.46, 4.3, 29], "900 K": [0.041, 0.4, 3.9, 27]}}, "undoped_seebeck_coefficient_microvolt_per_K": {"900 K": -310}, "undoped_seebeck_coefficient_with_scattering_by_density_of_states_microvolt_per_K": {"900 K": -266}, "undoped_seebeck_coefficient_by_axis_microvolt_per_K": {"a": {"900 K": -316}, "c": {"900 K": -297}}, "undoped_conductivity_over_relaxation_time_1e18_per_ohm_m_s": {"900 K": 0.00016}, "undoped_conductivity_over_relaxation_time_by_axis_1e18_per_ohm_m_s": {"a": {"900 K": 0.00017}, "c": {"900 K": 0.00016}}, "undoped_carriers_of_each_sign_per_cm3": {"900 K": 1500000000000000.0}, "fermi_level_below_the_valence_band_top_eV": {"300 K": [-0.07, -0.01, 0.09, 0.35], "600 K": [-0.2, -0.08, 0.06, 0.33], "900 K": [-0.36, -0.18, 0.01, 0.31]}, "conductivity_mass_in_electron_masses": {"300 K": [0.56, 0.56, 0.6, 0.86], "600 K": [0.62, 0.62, 0.65, 0.91], "900 K": [0.69, 0.69, 0.72, 0.98]}, "seebeck_mass_in_electron_masses": {"300 K": [0.81, 0.82, 0.86, 0.85], "600 K": [0.86, 0.87, 0.89, 0.95], "900 K": [0.9, 0.91, 0.92, 1.0]}, "highest_power_factor_over_relaxation_time_1e10_W_per_m_K2_s": {"300 K": 5.7, "600 K": 15, "900 K": 26}, "doping_at_that_power_factor_per_cm3": {"300 K": 7e+19, "600 K": 2e+20, "900 K": 3e+20}, "seebeck_coefficient_at_that_power_factor_microvolt_per_K": {"300 K": 134, "600 K": 138, "900 K": 148}, "gap_of_these_bands_eV": 1.75}, "ground_state": {"method": "r²SCAN+rVV10", "program": "dft", "energy_above_hull_meV_per_atom": 6, "magnetic_order": "none"}, "notes_on_the_results": {"notes": ["The bands have a gap of 1.75 eV, against a gap of 2.01 eV without spin–orbit coupling.", "Within 0.3 eV of their top, the valence bands have maxima at Γ (one valley) and at Γ (one valley, 0.02 eV lower).", "The sums count the calculated bands' states within 1.2 eV of the band edges, with BoltzTraP2's limit on the Fermi function's argument (fd._FD_XMAX) set to 60. For the second set, our script finds the mean squared velocity at each energy in bins of 0.005 meV, on up to eight randomly shifted k-meshes.", "BoltzTraP2 interpolated the bands from 500 k-points that symmetry leaves distinct, and misses further points near the edges by about 1 meV. The crystal's lattice planes lie up to 11.8 Å apart, so each k-point near a band edge was put on a line of 12 across the zone, at right angles to those planes. As a check, the sums were repeated with lines of half as many, and with a Fourier series that is smoother from one line to the next, each time with other random shifts. That changes the given tables of Seebeck coefficients and conductivities by 5% or less, with a coefficient's size taken as at least 86 μV/K and at most 500.", "The undoped values hang on the gap, and the coefficient above all on the assumption that electrons and holes have the same relaxation time. At 900 K they hold only for a perfect crystal, since a real one's defects can outnumber so few carriers. At 300 and 600 K so few carriers cross the gap that they aren't given."]}, "run_times": {"this_property": ["r²SCAN single point, 2 runs (6 atoms): 7 s (50 k-points) and 9 s (243 k-points) on 4 vCPUs (AMD EPYC).", "r²SCAN single point with band energies, 2 runs (6 atoms, 50 k-points): 9 s (bands at 52 k-points) and 9 s (bands at 20 k-points) on 4 vCPUs (AMD EPYC).", "r²SCAN+SOC single point with band energies, 3 runs (6 atoms, 50 k-points): from 9 s (bands at 31 k-points) to 19 s (bands at 113 k-points) on 16 vCPUs, summing to 44 s.", "r²SCAN+SOC single point with band energies, 2 runs (6 atoms, 50 k-points, bands at 150 k-points): 90 s to 3.4 min each on 4 vCPUs (Intel Xeon).", "BoltzTraP2, band interpolation and Boltzmann transport, 3 runs (6 atoms, 8 bands): from 30 s to 33 s (both of those: 500 irreducible k-points) on 4 vCPUs (AMD EPYC), summing to 95 s.", "BoltzTraP2, band interpolation and search for valleys (6 atoms, 8 bands, 206 irreducible k-points): 3 s on 4 vCPUs (AMD EPYC).", "Together these used 40 vCPU-minutes."]}}